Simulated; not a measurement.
{"formula": "Cu3PdCl8", "space_group": "C2/m", "property": "orbital make-up of the electronic states", "method": {"name": "r²SCAN+U+rVV10 (U = 3 eV on Cu), with Löwdin's projections of the states", "program": "our DFT code", "known_error": "In our tests on eleven compounds of Cr to Ni, VASP's U, which acts on other orbitals than our DFT code's, gave the d states 1 to 9 points more of the valence edge, in one made the lowest empty state another band's, and moved the d states' centre up by up to 0.4 eV and the anion's p down by up to 0.6 in the five where those were compared, while another choice of orbitals often changes a share by 10 to 60% of itself."}, "notes": ["Our DFT code projects the states on free atoms' orbitals, made orthogonal by Löwdin's method, and our own script averages over energy, so counts and shares are approximate.", "A shell's centre is the mean energy of the middle 80% of its filled states, over all its element's atoms, and its marks are the means around their 10% and 90% points. Its count includes its share of the bonds, so a formally empty shell has one too.", "Energies are from the valence-band top, and states are counted down to −12 eV, or −17 for Cl 3p. A shell may have gaps between its marks, so its centre is a mean and needn't be a level. Weight in a distant band can pull a mark far out, and the centre too.", "The U lowers the filled states of the shell that it acts on and raises the empty ones, so these figures depend on its size.", "The shares of the highest filled and the lowest empty state are means over any states that are degenerate with them. Those within 0.3 eV can differ, since a flatter band nearby can outweigh that state.", "The rest of the states lies in shells that aren't named, such as most elements' outer s, or in no orbital, as between the atoms. Most metals' empty p shells aren't projected on, so their neighbours' counts and shares take in part of that weight.", "The remaining notes are on the crystal's structure and ground state.", "In our tests on five chlorides and bromides, the gap in r²SCAN with a U was up to 1.5 eV too narrow.", "r²SCAN+U+rVV10 can choose the wrong magnetic order, or give one to a crystal that really has none.", "Where Cu is beyond divalent, the gap and the moments can be false: r²SCAN with a U gave both to LaCuO₃, whose films are paramagnetic metals (Wang et al., arXiv:2504.07369, 2025)."], "caution": "The crystal's structure or ground state is in some doubt; see the notes after the results.", "structure": {"cell": {"a": 13.261, "b": 6.62, "c": 6.747, "beta": 117.4}, "sites": [["Cu", "2a", 0, 0, 0], ["Cu", "4f", 0.25, 0.25, 0.5], ["Pd", "2b", 0, 0.5, 0], ["Cl", "4i", 0.229, 0, 0.7088], ["Cl", "4i", 0.2526, 0, 0.2677], ["Cl", "8j", -0.0024, 0.2474, 0.2331]], "relaxed_in": "r²SCAN+U+rVV10 (U = 3 eV on Cu)", "starting_structure": "a calculated one from the Alexandria database"}, "values": {"filled_shells": {"Cu 3d": {"electrons_per_atom": 9.3, "centre_eV": -4.13, "lower_mark_eV": -5.8, "upper_mark_eV": -2.4}, "Pd 4d": {"electrons_per_atom": 8.8, "centre_eV": -1.83, "lower_mark_eV": -5.0, "upper_mark_eV": -0.2}, "Cl 3p": {"electrons_per_atom": 5.4, "centre_eV": -3.09, "lower_mark_eV": -5.3, "upper_mark_eV": -1.2}}, "shares_within_0.3_eV_of_the_valence_band_top_percent": {"Pd 4d": 63, "Cl 3p": 31, "Cu 3d": 1, "the rest": 5}, "shares_within_0.3_eV_of_the_conduction_band_bottom_percent": {"Cu 3d": 54, "Cl 3p": 44, "the rest": 2}, "shares_of_the_highest_filled_state_percent": {"Pd 4d": 57, "Cl 3p": 37, "Cu 3d": 2, "the rest": 5}, "shares_of_the_lowest_empty_state_percent": {"Cu 3d": 55, "Cl 3p": 43, "the rest": 2}}, "ground_state": {"method": "r²SCAN+U+rVV10", "program": "our DFT code", "energy_above_hull_meV_per_atom": 15, "magnetic_order": "antiferromagnetic"}, "notes_on_the_results": {"notes": ["The remaining notes are on the crystal's structure and ground state.", "In its magnetic order, a distortion shifts atoms by up to 0.01 Å, which is averaged out in the structure that is given.", "The electrons with a U may settle in several states, and this is the lowest that a search found in this cell."]}, "run_times": {"this_property": ["Our DFT code, r²SCAN+U+rVV10 single point with density of states (24 atoms, 48 k-points, 384-point k-mesh for the density of states, spin-polarised): 6.6 min on 16 vCPUs (Intel Xeon)."]}}